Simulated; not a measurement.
{"formula": "Ba3SrNi2", "space_group": "C2/m", "property": "magnetic ground state among collinear orders", "method": {"name": "r²SCAN+rVV10", "program": "dft", "known_error": "On metals of V to Ni other than oxides and halides in our tests, it told rightly whether a magnet has a net moment or is an antiferromagnet in 82 of 96, made strong magnets' net moments 14% too large on average, and gave moments to 13 of 22 that have no magnetic order. Its competing phases and elements may have used any of our builds. Put on one zero, their energies agreed within 0.13 meV per atom in nine of ten, but about one magnetic run in fifty ended in another state."}, "notes": ["The moments are spins alone, and a site's is that within a sphere whose radius is about 0.4 of its atom's shortest bond.", "A label such as Ni1 counts that element's sites, in the structure's order.", "The polarisation is averaged over about 0.1 eV, and is negative since it favours the spin of the negative moments.", "Moments that are too large can reverse the polarisation's sign, as they do in iron.", "In our tests, without rVV10, r²SCAN made most magnetic metals' net moments too large, a few by over half. A weak moment can be several times too large, and even a large one may not be real."], "caution": "Some of these results are doubtful; see the notes after them.", "structure": {"cell": {"a": 19.495, "b": 4.276, "c": 14.713, "beta": 125.45}, "sites": [["Ba", "4i", 0.0937, 0, 0.4537], ["Ba", "4i", 0.0906, 0, 0.9551], ["Ba", "4i", 0.3362, 0, 0.2274], ["Sr", "4i", 0.3368, 0, 0.7233], ["Ni", "4i", 0.2542, 0, 0.4758], ["Ni", "4i", 0.2571, 0, 0.9796]], "relaxed_in": "r²SCAN+rVV10", "starting_structure": "a calculated one from the Alexandria database"}, "values": {"magnetic_order": "ferrimagnetic", "kind_of_order_is_decided_in_this_method": true, "net_moment_μB_per_formula_unit": 0.01, "magnetisation_T": 0.001, "site_moments_μB": {"Ni1": 0.4, "Ni2": -0.39}, "spin_polarisation_at_fermi_level_percent": -2, "list_of_orders": [{"order": "the ground state's order (spins opposed in all of the Ni1–Ni2 pairs at 6.88 Å and all at 8.14 Å)", "energy_meV_per_magnetic_atom": -9.6}, {"order": "parallel spins", "energy_meV_per_magnetic_atom": 0}, {"order": "another order (0.4 μB on only half of the Ni)", "energy_meV_per_magnetic_atom": 8.9}, {"order": "spins opposed in all of the Ni1–Ni2 pairs at 6.88 Å and none at 8.14 Å", "energy_meV_per_magnetic_atom": 14.4}]}, "ground_state": {"method": "r²SCAN+rVV10", "program": "dft", "energy_above_hull_meV_per_atom": 49}, "notes_on_the_results": {"notes": ["By their coarse meshes of k-points, the list's energies can be several meV off.", "Its opposed Ni moments are equal, as in an antiferromagnet, and it counts as ferrimagnetic only because no symmetry relates their sites. Spins are parallel out to 6.47 Å, and opposed in all of the Ni1–Ni2 pairs at 6.91 Å and in all at 7.33 Å.", "This is the lowest state found from 27 collinear starts. The list's distances and energies, per Ni, are from rougher runs with fewer k-points, on the structure relaxed from parallel spins. With the two compared states relaxed and with the full k-points, this state lies 9.9 meV per Ni below parallel spins. The list leaves out further states, from +15.4 up."]}}